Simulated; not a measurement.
{"formula": "LiLaP4O12", "space_group": "C2/c", "property": "dielectric response", "method": {"name": "r²SCAN perturbation theory, at 0 K", "program": "dft", "known_error": "In our tests against measurements, in r²SCAN, electronic permittivities of main-group and closed-shell compounds were typically 4% too high (65 crystals), and static ones under 20 were 4% off (85, mostly measured at room temperature)."}, "notes": ["The indices and the reflectance, at normal incidence, hold well below the gap and above the vibrations, and the polarisability is by Clausius and Mossotti's relation. A single permittivity is a mean over directions, and the single index and the reflectance follow from the mean electronic permittivity. The principal indices are listed lowest first, and the birefringence is their spread.", "Tensors have x along a and y in the plane of a and b, and a Born tensor is that of the atom at its site's listed position, with a row for each direction of the field. An element's sites are numbered in the structure's order.", "The listed frequencies are harmonic, at Γ and transverse, with each degenerate set given once. Stability away from Γ wasn't calculated.", "The remaining notes are on the crystal's structure and ground state.", "The gap in r²SCAN is typically 20 to 30% too narrow, by our tests."], "structure": {"cell": {"a": 16.601, "b": 7.11, "c": 9.929, "beta": 126.52}, "sites": [["Li", "4e", 0, 0.1987, 0.25], ["La", "4e", 0, 0.6968, 0.25], ["P", "8f", 0.1389, 0.0618, 0.1658], ["P", "8f", 0.15, 0.3353, 0.5965], ["O", "8f", 0.0657, 0.0089, 0.2012], ["O", "8f", 0.076, 0.3926, 0.4177], ["O", "8f", 0.115, 0.2237, 0.0529], ["O", "8f", 0.1312, 0.3834, 0.7211], ["O", "8f", 0.1622, 0.1121, 0.5927], ["O", "8f", 0.2431, 0.093, 0.346]], "relaxed_in": "r²SCAN", "starting_structure": "a measured one from the Crystallography Open Database"}, "values": {"static_permittivity": 6.27, "electronic_permittivity": 2.6, "ionic_permittivity": 3.67, "refractive_index": 1.61, "principal_refractive_indices": [1.61, 1.612, 1.617], "birefringence": 0.007, "reflectance_below_the_gap": 0.055, "electronic_polarisability_Å3_per_formula_unit": 19.6, "static_permittivity_tensor": [[6.18, 0, 0.25], [0, 6.47, 0], [0.25, 0, 6.17]], "electronic_permittivity_tensor": [[2.61, 0, 0.01], [0, 2.6, 0], [0.01, 0, 2.6]], "born_charges_e": [{"site": "Li", "mean": 1.09, "tensor": [[1.03, 0, -0.08], [0, 1.06, 0], [-0.05, 0, 1.17]]}, {"site": "La", "mean": 4.23, "tensor": [[4.35, 0, -0.39], [0, 4.0, 0], [-0.52, 0, 4.34]]}, {"site": "P1", "mean": 3.64, "tensor": [[3.64, 0.23, 0.78], [-0.02, 3.78, 0.41], [0.09, -0.38, 3.49]]}, {"site": "P2", "mean": 3.69, "tensor": [[3.7, 0.21, -0.15], [0.22, 3.81, -0.35], [0.67, 0.02, 3.57]]}, {"site": "O1", "mean": -1.58, "tensor": [[-2.19, -0.46, 0.2], [-0.33, -1.47, 0.05], [0.23, 0.14, -1.1]]}, {"site": "O2", "mean": -1.66, "tensor": [[-1.01, 0.04, -0.09], [0.05, -1.69, 0.64], [-0.19, 0.5, -2.27]]}, {"site": "O3", "mean": -1.63, "tensor": [[-1.04, -0.09, -0.12], [-0.18, -1.69, 0.68], [0.05, 0.75, -2.15]]}, {"site": "O4", "mean": -1.6, "tensor": [[-2.41, -0.06, 0.61], [-0.11, -1.11, -0.01], [0.43, -0.05, -1.27]]}, {"site": "O5", "mean": -1.73, "tensor": [[-1.1, -0.26, 0.08], [-0.4, -3.06, 0.44], [0.09, 0.25, -1.03]]}, {"site": "O6", "mean": -1.79, "tensor": [[-2.28, -0.46, -1.08], [-0.61, -1.11, -0.46], [-1.08, -0.28, -1.98]]}], "infrared_active_frequencies_cm-1": [90, 122, 125, 141, 146, 154, 156, 160, 167, 184, 195, 206, 269, 269, 302, 317, 329, 329, 340, 354, 382, 389, 394, 427, 432, 455, 466, 472, 494, 508, 515, 537, 566, 589, 594, 675, 727, 744, 803, 912, 999, 1022, 1062, 1069, 1102, 1110, 1151, 1216, 1231, 1236, 1309], "permittivity_that_each_adds": [0.04, 0.2, 0.08, 0.05, 0.19, 0.32, 0.01, 0.45, 0.26, 0.05, 0.01, 0.0, 0.16, 0.0, 0.12, 0.0, 0.03, 0.06, 0.1, 0.0, 0.02, 0.05, 0.12, 0.07, 0.04, 0.04, 0.05, 0.0, 0.13, 0.01, 0.3, 0.03, 0.05, 0.01, 0.0, 0.0, 0.01, 0.02, 0.0, 0.13, 0.04, 0.18, 0.0, 0.04, 0.01, 0.02, 0.0, 0.0, 0.13, 0.03, 0.0], "other_optical_frequencies_cm-1": [63, 76, 79, 102, 106, 115, 118, 126, 144, 165, 170, 174, 190, 197, 210, 257, 269, 303, 311, 315, 327, 351, 377, 393, 396, 397, 411, 430, 451, 454, 471, 506, 520, 526, 558, 570, 591, 593, 687, 721, 762, 795, 912, 1005, 1033, 1062, 1070, 1097, 1118, 1168, 1213, 1222, 1234, 1244], "highest_polar_longitudinal_frequency_cm-1": 1328}, "ground_state": {"method": "r²SCAN", "program": "dft", "energy_above_hull_meV_per_atom": 0, "magnetic_order": "none"}, "notes_on_the_results": {"notes": ["Of the 3.67 that the ions add to the mean permittivity, 0.45 comes from the vibration at 160 cm⁻¹ (kinetic energy 49% O, 30% La and 20% P), 0.32 from that at 154 cm⁻¹ (58% O, 26% La and 16% P) and 0.30 from that at 515 cm⁻¹ (52% O, 27% Li and 21% P). The lowest vibration that adds 0.1 or more is at 122 cm⁻¹ (57% O, 24% La and 19% P), and adds 0.20. The polar vibrations' mean frequency, weighted by what each adds and taken over inverse squares, is 210 cm⁻¹. That leaves out those under 122 cm⁻¹, which together add only 0.04.", "The lowest optical vibration's kinetic energy is 53% La, 30% O and 17% P, and the highest one's 56% O and 44% P.", "The structure's symmetry forbids piezoelectricity."]}, "run_times": {"this_property": ["r²SCAN DFPT Γ-point phonons, permittivity and Born charges with their ground state (36 atoms, 24 k-points, further k-points of its own for the field's response): 1.7 min on 16 vCPUs (Intel Xeon)."]}}